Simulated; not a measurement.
{"formula": "BaSr2(BO3)2", "space_group": "C2/m", "property": "relaxed structure and formation energy", "method": {"name": "r²SCAN", "program": "dft", "known_error": "On oxides and halides in our tests, it missed measured formation enthalpies by 0.07 eV per atom and volumes by 1% on average. Its competing phases and elements may have used any of our builds. Put on one zero, their energies agreed within 0.13 meV per atom in nine of ten, but about one magnetic run in fifty ended in another state."}, "notes": ["A learned potential took the relaxation's first steps, and DFT finished it. No distortion of lower symmetry was looked for, except any that an order of spins or orbitals brings, so the crystal may be unstable against one.", "The hull is built from a list of measured and predicted phases of these elements, in the same method. Most of those were relaxed by a learned potential and then loosely by DFT, which in a few left the potential's cell as it was.", "A label such as O1 counts that element's sites, in the structure's order.", "The formation energy is relative to bcc Ba, fcc Sr (ferromagnetic in r²SCAN, unlike the real metal; the moments lower that metal by about 8 meV per Sr atom), α-rhombohedral B and O₂ molecules.", "Our list of phases has no other structure of this formula, so none was compared.", "The gap in r²SCAN is typically 20 to 30% too narrow, by our tests."], "values": {"formation_energy_eV_per_atom": -2.991, "energy_above_hull_meV_per_atom": 84, "cohesive_energy_eV_per_atom": 6.18, "band_gap_eV": 3.59, "gap_is_direct": true, "least_direct_gap_eV": 3.59, "density_g_per_cm3": 4.47, "volume_Å3_per_atom": 14.52, "magnetic_order": "none", "dimensions_of_bonding": 3, "is_polar": false, "nearest_neighbours_Å": {"B–O": 1.37, "Sr–O": 2.52, "Ba–O": 2.65}, "neighbours": {"Ba": "6 O at 2.65 Å", "Sr": "9 O (8 at 2.52 to 2.93 and 1 at 3.49 Å) and 1 Sr at 3.29 Å [1 more O at 4.02 Å]", "B": "3 O (1 at 1.37 and 2 at 1.39 Å)", "O1": "1 B at 1.37 Å, 1 Ba at 2.65 Å and 3 Sr (2 at 2.93 and 1 at 3.49 Å)", "O2": "1 B at 1.39 Å, 3 Sr (1 at 2.52, 1 at 2.58 and 1 at 2.76 Å) and 1 Ba at 2.65 Å"}, "shortest_distances_of_other_pairs_Å": {"Sr–B": 2.96, "Ba–Sr": 3.66}, "lowest_mixture_of_other_formulas": [{"formula": "Sr3(BO3)2", "space_group": "R-3c", "share_of_atoms": 0.5, "formation_energy_eV_per_atom": -3.097, "structure_is_from": "the Materials Project"}, {"formula": "Ba2Sr(BO3)2", "space_group": "C2/m", "share_of_atoms": 0.5, "formation_energy_eV_per_atom": -3.052, "structure_is_from": "OQMD"}], "energy_above_that_mixture_meV_per_atom": 84}, "structure": {"cell": {"a": 9.291, "b": 5.22, "c": 7.218, "beta": 114.16}, "sites": [["Ba", "2a", 0, 0, 0], ["Sr", "4i", 0.1903, 0, 0.6456], ["B", "4i", 0.4722, 0, 0.2818], ["O", "4i", 0.3122, 0, 0.1721], ["O", "8j", 0.057, 0.2728, 0.3331]], "relaxed_in": "r²SCAN", "before_relaxation": {"source": "a calculated one from the Alexandria database", "space_group": "C2/m", "cell": {"a": 9.429, "b": 5.273, "c": 7.425, "beta": 114.66}, "sites": [["Ba", "2a", 0, 0, 0], ["Sr", "4i", 0.1909, 0, 0.6351], ["B", "4i", 0.4686, 0, 0.2845], ["O", "4i", 0.3084, 0, 0.1884], ["O", "8j", 0.0538, 0.2732, 0.3298]]}}, "notes_on_the_results": {"notes": ["Through its 6 O, Ba shares faces with 2 Sr, edges with 6 Sr, and corners with 6 B. Through its 9 O, Sr shares faces with 1 Ba and 1 Sr, edges with 3 Ba, 4 Sr and 3 B, and corners with 6 Sr and 3 B. Through its 3 O, B shares edges with 3 Sr, and corners with 3 Ba and 3 Sr.", "No moments survive from a start with parallel spins.", "The band gap is direct, at Γ."]}, "run_times": {"relaxation_and_ground_state": ["The learned potential PET-MAD, first guess at the structure, which DFT may not use (11 atoms): 19 s on 4 vCPUs (AMD EPYC).", "r²SCAN single point, 2 runs (11 atoms): 11 s (60 k-points, spin-polarised) and 15 s (240 k-points) on 4 vCPUs (AMD EPYC).", "r²SCAN relaxation (11 atoms, 60 k-points, 6 steps): 13 s on 4 vCPUs (AMD EPYC).", "r²SCAN single point with band energies, 2 runs (11 atoms, 60 k-points): 9 s (bands at 5 k-points) and 16 s (bands at 113 k-points) on 4 vCPUs (AMD EPYC).", "Together these used 5.5 vCPU-minutes."]}}